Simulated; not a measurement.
{"formula": "CrMn2Pt9", "space_group": "P4/mmm", "property": "electric field gradients and quadrupole couplings", "method": {"name": "r²SCAN", "program": "dft", "known_error": "These runs use the DFT code's usual PAW data, as the ground state did."}, "notes": ["The gradients are for atoms at rest. Vzz is the tensor's principal value of largest size. A coupling is the size of eQVzz/h, for the isotope's tabulated quadrupole moment Q (Stone, IAEA, INDC(NDS)-0833, 2021). A site's number counts its element's sites in the structure's order.", "Spin–orbit coupling is left out, which can move the gradients at and beside Pt. In our tests it moved some heavy elements' by next to nothing, and Bi's in Bi₂Se₃ by over half.", "The gradients are those of the magnetic state, whose order, uneven filling of the orbitals or slight distortion can give a site a gradient or an asymmetry that the structure's symmetry forbids. Where it makes a site's atoms differ, the largest is given. An NQR line leaves out the hyperfine field of that order, which would split it.", "The remaining notes are on the crystal's structure and ground state.", "r²SCAN puts the magnetic metals Cr, Fe and Co too low in energy beside many of their compounds, so one that has been made can seem unstable, most of all where that element is among its competing phases.", "r²SCAN can give a metal moments that are too large, or that the real one lacks, and can choose the wrong order."], "caution": "Some of these results are doubtful; see the notes after them.", "structure": {"cell": {"a": 3.904, "c": 11.712}, "sites": [["Cr", "1a", 0, 0, 0], ["Mn", "2g", 0, 0, 0.3332], ["Pt", "1c", 0.5, 0.5, 0], ["Pt", "2e", 0, 0.5, 0.5], ["Pt", "2h", 0.5, 0.5, 0.3328], ["Pt", "4i", 0, 0.5, 0.1647]], "relaxed_in": "r²SCAN", "starting_structure": "a calculated one from the Alexandria database"}, "values": {"sites": {"Cr": {"Vzz_1e21_V_per_m2": 2.22, "asymmetry": 0.0, "isotope": "53Cr", "quadrupole_coupling_size_MHz": 8.05, "highest_NQR_line_MHz": 4.03}, "Mn": {"Vzz_1e21_V_per_m2": 0.29, "asymmetry": 0.0, "isotope": "55Mn", "quadrupole_coupling_size_MHz": 2.3, "highest_NQR_line_MHz": 0.689}, "Pt1": {"Vzz_1e21_V_per_m2": -3.24, "asymmetry": 0.0, "Vzz_axis": "along c"}, "Pt2": {"Vzz_1e21_V_per_m2": -3.38, "asymmetry": 0.88, "Vzz_axis": "at right angles to c"}, "Pt3": {"Vzz_1e21_V_per_m2": -3.22, "asymmetry": 0.0, "Vzz_axis": "along c"}, "Pt4": {"Vzz_1e21_V_per_m2": -3.97, "asymmetry": 0.27, "Vzz_axis": "at right angles to c"}}}, "ground_state": {"method": "r²SCAN", "program": "dft", "energy_above_hull_meV_per_atom": 3, "magnetic_order": "antiferromagnetic", "kind_of_order_is_decided_in_this_method": false}, "notes_on_the_results": {"notes": ["At Pt1, a coarser mesh of k-points changes the gradient by 16%.", "At Pt4, a coarser mesh of k-points changes the gradient by 7%.", "By Löwdin's projections in the DFT code, Pt1's d orbitals hold 8.96 electrons, and dxy + dx²−y² − (dxz + dyz)/2 − dz² is +0.06, with z along the axis of Vzz; Pt2's d orbitals hold 9.01 electrons, and dxy + dx²−y² − (dxz + dyz)/2 − dz² is +0.09, with z along the axis of Vzz; Pt4's d orbitals hold 8.97 electrons, and dxy + dx²−y² − (dxz + dyz)/2 − dz² is +0.07, with z along the axis of Vzz. These counts move charge from anions to cations, so they compare only between sites with like neighbours, and to about 0.03 electron. A positive imbalance makes Vzz more positive, but uneven p orbitals, which aren't counted, often outweigh it.", "The gradient at Pt1, Pt2, Pt3 and Pt4 is what is left of large parts that cancel.", "At Cr and Mn, a coarser mesh of k-points may change the gradient by up to a quarter, or by 0.04 × 10²¹ V/m² where it is small.", "We haven't compared a gradient at Pt1, Pt2, Pt3 and Pt4 with measurement, so the known error doesn't cover it.", "Where the asymmetry is near 1, Vzz's sign and axis say little.", "The remaining notes are on the crystal's structure and ground state.", "The magnetic order is undecided, since the lowest states are too close to rank with confidence."]}, "run_times": {"this_property": ["r²SCAN single point with electric field gradients (24 atoms, 512 k-points, spin-polarised): 4.6 min on 16 vCPUs (Intel Xeon).", "r²SCAN single point with electric field gradients on a coarser k-mesh as a check (24 atoms, 324 k-points, spin-polarised): 4.2 min on 16 vCPUs (Intel Xeon).", "r²SCAN single point (24 atoms, 324 k-points, spin-polarised): 75 s on 16 vCPUs (AMD EPYC).", "Together these used 2.7 vCPU-hours."]}}